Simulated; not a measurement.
{"formula": "NaBH4", "space_group": "P4_2/nmc", "property": "the elastic constants, and the bulk, shear and Young's moduli", "method": {"name": "small strains, starting from the crystal as relaxed in optB88-vdW", "program": "VASP 6.6.1", "run_in": "optB88-vdW", "as_run": ["VASP strained the relaxed crystal, in optB88-vdW."], "by_quantity": ["elastic constant C₁₁, elastic constant C₁₂, elastic constant C₁₃, elastic constant C₃₃, elastic constant C₄₄, elastic constant C₆₆: optB88-vdW; in the model cell's axes, which needn't be the real crystal's"], "in_general": "The cell is strained slightly along each independent direction, its atoms are relaxed, and the elastic constants are read from the stresses, in the ground state's own method and magnetic order. The moduli are Hill's means for a dense polycrystal at 0 K. They say how a perfect crystal gives at first, and nothing of when it yields or breaks. Our DFT code, VASP or ABINIT gives the forces and stresses, and our own scripts fit the constants to them. Outside our DFT code they also relax the atoms, and they correct VASP's stress for its cutoff.", "caveats": ["At room temperature it is cubic, with its BH₄ ions oriented at random. This is the ordered tetragonal form that it takes when cold."]}, "notes": ["VASP strained the relaxed crystal, in optB88-vdW."], "values": {"bulk_modulus_in_GPa": 22, "shear_modulus_in_GPa": 12, "Young's_modulus_in_GPa": 30}, "structure": {"origin_choice": 2, "cell": {"a": 4.295, "c": 5.807}, "sites": [["Na", "2a", 0.75, 0.25, 0.75], ["B", "2b", 0.75, 0.25, 0.25], ["H", "8g", 0.25, 0.5166, 0.6292]], "relaxed_in": "optB88-vdW", "starting_structure": "a calculated one from the Materials Project"}, "notes_on_the_results": {"notes": ["Elastic constants in GPa (atoms relaxed under strains of about 1%, x along a and y in the plane of a and b): C₁₁ = 43.5, C₁₂ = 8.7, C₁₃ = 12.0, C₃₃ = 47.9, C₄₄ = 9.4, C₆₆ = 8.6.", "A polycrystal, by Hill's mean: bulk modulus 22.2 GPa, shear modulus 11.7 GPa, Young's modulus 29.9 GPa, Poisson's ratio 0.27."]}, "run_times": {"this_calculation": ["The learned potential PET-OMat, finite-difference Hessian to precondition DFT's relaxation, 5 runs (12 atoms): 10 to 11 s each on 4 vCPUs (AMD EPYC), summing to 52 s.", "VASP, optB88-vdW relaxation in a fixed cell for the elastic constants, 5 runs (12 atoms, 245 k-points): from 21 s (1 step) to 96 s (3 steps) on 16 vCPUs (AMD EPYC), summing to 4.7 min.", "Together these used 78 vCPU-minutes."]}}